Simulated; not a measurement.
{"formula": "BaZrO3", "space_group": "Pm-3m", "property": "the electronic and static permittivities, Born charges and optical vibrations at Γ", "method": {"name": "the dielectric response, starting from the crystal as relaxed in r²SCAN+D3", "program": "our DFT code", "run_in": "r²SCAN+D3", "as_run": ["Our DFT code calculated the response to a field and the vibrations at Γ by perturbation theory in r²SCAN+D3, for the relaxed crystal."], "by_quantity": ["birefringence: r²SCAN+D3, of the electrons alone, at long wavelengths; in size", "refractive index: r²SCAN+D3, of the electrons alone, at long wavelengths"], "in_general": "Perturbation theory gives the electronic permittivity and, except in most magnets, the Born charges. Where it can't take the ground state's functional, another stands in. Harmonic vibrations give the ions' part. Against measurements, r²SCAN's electronic permittivity was typically 5% off (HSE06's 2%), at worst 31% high or 66% low, and the top frequency 3%. Across 120 crystals, r²SCAN's static permittivity was typically 4% off below 20, and 21% above. Our DFT code gives the electrons' response and force constants. A repeat uses VASP. Our own scripts take slopes where runs give only forces or Berry phases, impose symmetry and sum rules, find the modes, and apply Gonze and Lee's formulas."}, "notes": ["Our DFT code calculated the response to a field and the vibrations at Γ by perturbation theory in r²SCAN+D3, for the relaxed crystal."], "structure": {"cell": {"a": 4.194}, "sites": [["Ba", "1a", 0, 0, 0], ["Zr", "1b", 0.5, 0.5, 0.5], ["O", "3c", 0, 0.5, 0.5]], "relaxed_in": "r²SCAN+D3", "starting_structure": "a measured one from the Crystallography Open Database"}, "values": {"electronic_permittivity": 4.48, "static_permittivity": 51.3, "refractive_index": 2.117, "birefringence": 0, "lowest_optical_vibration_at_Γ_in_cm⁻¹": 108, "highest_vibration_at_Γ_without_the_longitudinal_shift_in_cm⁻¹": 505, "highest_vibration_at_Γ_with_the_longitudinal_shift_in_cm⁻¹": 701}, "notes_on_the_results": {"notes": ["Electronic permittivity ε∞, with the ions held: 4.48. Well below the gap and above the vibrations, the mean gives a refractive index of 2.117.", "Born charges in e, as means over directions: Ba +2.71, Zr +6.01, O −2.91 (principal values −4.73, −2.00 and −2.00).", "Static permittivity, with the ions free and the cell held: 51.3. Of the 46.8 that the ions add to the mean, 26.4 comes from the vibration at 108 cm⁻¹ (kinetic energy 45% Ba, 43% O and 13% Zr) and 18.4 from that at 201 cm⁻¹ (53% Zr and 41% O). The polar vibrations' mean frequency, weighted by what each adds and taken over inverse squares, is 131 cm⁻¹.", "Optical vibrations at Γ, without the longitudinal shift, in cm⁻¹: 108* (×3), 198 (×3), 201* (×3), 505* (×3). Those marked * are infrared-active. The lowest one's kinetic energy is 45% Ba, 43% O and 13% Zr, and the highest one's 99% O. With the field that a long polar wave brings, the highest frequency in any direction is 701 cm⁻¹, and that vibration's kinetic energy is 86% O and 12% Zr."]}, "run_times": {"this_calculation": ["Our DFT code, r²SCAN+D3 DFPT Γ-point phonons, permittivity and Born charges with their ground state (5 atoms, 128 k-points, 128-point k-mesh for the field's response in a reduced basis): 46 s on 4 vCPUs (Intel Xeon)."]}}